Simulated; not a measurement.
{"formula": "Nb6Cu7", "space_group": "R-3m", "property": "magnetic ground state among collinear orders", "method": {"name": "r²SCAN", "program": "dft", "known_error": "On metals with no moment on V to Ni or in an f shell in our tests, it told rightly whether a magnet has a net moment or is an antiferromagnet in 4 of 7, gave moments to 7 of 18 that have no magnetic order, and made weak magnets' moments several times too large. Its competing phases and elements may have used any of our builds. Put on one zero, their energies agreed within 0.13 meV per atom in nine of ten, but about one magnetic run in fifty ended in another state."}, "notes": ["The moments are spins alone, and a site's is that within a sphere whose radius is about 0.4 of its atom's shortest bond.", "A label such as Nb2 counts that element's sites, in the structure's order.", "r²SCAN can give a metal moments that are too large, or that the real one lacks, and can choose the wrong order."], "caution": "Some of these results are doubtful; see the notes after them.", "structure": {"cell": {"a": 4.943, "c": 26.608}, "sites": [["Nb", "6c", 0, 0, 0.1689], ["Nb", "6c", 0, 0, 0.3482], ["Nb", "6c", 0, 0, 0.4541], ["Cu", "3a", 0, 0, 0], ["Cu", "18h", 0.1662, 0.8338, 0.7418]], "relaxed_in": "r²SCAN", "starting_structure": "a calculated one from the Open Quantum Materials Database"}, "values": {"magnetic_order": "ferromagnetic", "kind_of_order_is_decided_in_this_method": true, "net_moment_μB_per_formula_unit": 2.21, "magnetisation_T": 0.14, "site_moments_μB": {"Nb2": 0.67, "Cu1": 0.07, "Cu2": 0.04}, "spin_polarisation_at_fermi_level_percent": -3, "list_of_orders": [{"order": "parallel spins", "energy_meV_per_magnetic_atom": 0}, {"order": "spins opposed in none of the Nb2–Nb2 pairs at 2.96 Å and half at 8.08 Å", "energy_meV_per_magnetic_atom": 18.1}, {"order": "spins opposed in none of the Nb2–Nb2 pairs at 2.96 Å and all at 8.08 Å (0.5 μB on Nb)", "energy_meV_per_magnetic_atom": 34}, {"order": "spins opposed in 1/3 of the Nb2–Nb2 pairs at 2.96 Å and none at 8.08 Å (0.5 μB on Nb)", "energy_meV_per_magnetic_atom": 40}, {"order": "spins opposed in all of the Nb2–Nb2 pairs at 2.96 Å and none at 8.08 Å (0.2 μB on Nb)", "energy_meV_per_magnetic_atom": 56}]}, "ground_state": {"method": "r²SCAN", "program": "dft", "energy_above_hull_meV_per_atom": 36}, "notes_on_the_results": {"notes": ["By their coarse meshes of k-points, the list's energies can be several meV off.", "The polarisation is averaged over about 0.1 eV, and is negative since it favours the minority spin.", "This is the lowest state found from ten collinear starts. The list's distances and energies, per magnetic atom, are from rougher runs with fewer k-points, on the structure relaxed from parallel spins. With the two compared states relaxed and with the full k-points, the best other state of short period (spins opposed in none of the pairs at 2.96 Å and all at 8.08 Å) lies 33 meV per magnetic atom higher. An order that turns over less often, as with two layers up and two down, or unevenly, as with one spin in four, lies closer to parallel spins, at +17.8 meV per magnetic atom with the full k-points, but isn't counted as the best other state. The list leaves out further states, from +48 up. The atoms that count as magnetic here are 1/3 of the Nb."]}}